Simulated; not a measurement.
{"material": "PbHfO₃/BaZrO₃ on LaInO₃(001)", "family": "junctions of perovskite oxides", "design": {"substrate": "LaInO3", "face": "001", "first": "PbHfO3", "second": "BaZrO3"}, "junction": "PbHfO₃/BaZrO₃ on LaInO₃(001)", "structure": "perovskite", "substrate": "LaInO₃", "face": "(001)", "method": {"program": "dft", "version": "0.2.0 for most permittivities and relaxations of superlattices", "settings": "PAW at 520 eV. Each layer is relaxed in r²SCAN as a strained bulk crystal. Its band edges are those of a dielectric-dependent hybrid, which is PBE0 with its share of exact exchange set once to the inverse of the layer's electronic permittivity in r²SCAN. r²SCAN adds the shifts from a finer k-mesh and from spin–orbit coupling. The potentials at the atoms of an r²SCAN superlattice line up the two layers, whose middles are held while the interfaces relax, and the barriers are the mean of its two interfaces'."}, "check_against_measurements": {"summary": "The barrier for holes was compared with five measured junctions (Schafranek et al., 2011; Treske et al., 2015; Baniecki et al., 2017; Kim et al., 2019; Hoffmann et al., 2026), which are too few for a verdict. Two of the five are photoemission values that their authors think 0.3 and 0.4 eV too small, and two more junctions were left out since laboratories disagree. Its mean error was 0.58 eV in a value, more than the measured values' mean size of 0.34 eV, and 0.43 eV in a change between two junctions, which beats predicting no change (0.73 eV) only through one of the five. Two barriers calculated as 1.1 eV were measured as 0.16 and 0.30 eV, and one calculated as −0.54 eV as 0.15 eV. HSE06, which hadn't been chosen beforehand, did better on the same five, with 0.37 eV in a value and 0.16 eV in a change. The barrier for electrons did worse than predicting no change, with a mean error of 1.2 eV on six junctions, whose values were derived from valence offsets and gaps, or from tunnelling fits that their authors call underestimates (Kim et al., 2017 and 2019; Cho et al., 2021). Alloys and the gaps are unchecked.", "properties": {"barrier for holes": {"bar": "missed, with too few cases, an error in a change of 0.43 eV, against a bar of 0.35 and 0.73 for predicting no change, and an error in a value of 0.58 eV, against a bar of 0.17", "least_change_taken_as_resolved": "0.75 eV"}}, "failed": {"barrier for electrons": "an error in a change of 0.83 eV, against a bar of 0.13 and 0.27 for predicting no change"}}, "warnings": "An alloy is one small ordered cell, the interfaces are undoped, and the atoms don't vibrate. Whether a layer could be grown, or would relax its strain, separate or take another structure, is untested. Each bulk layer keeps a centre of inversion, so a ferroelectric is calculated unpolarised. The superlattice's free planes can polarise. In five junctions with a titanate, barring their moves in the plane changed the r²SCAN line-up by up to 0.05 eV. Relaxed in the DFT code's r²SCAN, eleven alloys' lattice constants lay from 0.1% below to 0.8% above the interpolated ones, so an alloy's strains can be out by that much. Two B cations in equal amounts are in rock-salt order, whose gap may be far from a random alloy's. The layers share an AO plane at one interface and a BO₂ plane at the other, and the barriers are the mean of the two. Those planes leave no charge even where the cations' valences differ, so any electron gas is left out.", "definitions": "The barrier for electrons is the second layer's conduction edge less the first's, and that for holes is the first's valence edge less the second's. Of the four methods, the last is the result, and the only one that the check against measurements speaks of. The substrate only sets the lattice in the plane. Strain is positive under tension, against a lattice that in an alloy is interpolated linearly between calculated ones.", "barriers_from_the_first_layer_into_the_second_eV": {"r²SCAN": {"electrons": 0.345, "holes": 0.517}, "HSE06": {"electrons": 0.456, "holes": 0.812}, "dielectric-dependent hybrid": {"electrons": 0.587, "holes": 1.023}, "that hybrid with spin–orbit coupling": {"electrons": 0.919, "holes": 1.013}}, "calculated_alignment": "straddling (type I)", "layers": [{"material": "PbHfO₃", "is_an_ordered_model_of_an_alloy": false, "strains_along_the_cell_vectors_in_the_plane_percent": [0.43, 0.43], "principal_strains_in_the_plane_percent": [0.43, 0.43], "strain_along_the_growth_percent": -0.48, "mean_bonds_A": {"Hf–O": 2.091}, "mean_B_O_B_angles_degrees": {"in the plane": 160.2, "across the plane": 158.4}, "electronic_permittivity_r2scan": 5.76, "share_of_exact_exchange": 0.174, "orbitals_of_the_edges_r2scan": {"valence": {"O 2p": 0.767, "Pb 6s": 0.223, "Pb 6p": 0.005}, "conduction": {"O 2s": 0.149, "O 2p": 0.059, "Hf 5s": 0.01, "Hf 6s": 0.006, "Hf 5d": 0.059, "Pb 6p": 0.719}}, "gap_eV": {"r²SCAN": 2.956, "HSE06": 3.525, "dielectric-dependent hybrid": 3.68, "that hybrid with spin–orbit coupling": 3.333}, "structure_before_relaxing_A": {"symbols": ["O", "O", "O", "O", "O", "O", "O", "O", "O", "O", "O", "O", "Hf", "Hf", "Hf", "Hf", "Pb", "Pb", "Pb", "Pb"], "cell": [[5.839, 0.0, 0.0], [0.0, 5.839, 0.0], [0.0, 0.0, 8.20086]], "positions": [[1.313775, 1.605725, -0.205027], [4.233275, 1.313775, 0.205027], [1.605725, 4.525225, -0.205027], [4.525225, 4.233275, 0.205027], [0.291942, 0.0, 2.050215], [2.627558, 2.9195, 2.050215], [1.313775, 1.605725, 4.305457], [4.233275, 1.313775, 3.895403], [1.605725, 4.525225, 4.305457], [4.525225, 4.233275, 3.895403], [-0.291942, 0.0, 6.150645], [3.211442, 2.9195, 6.150645], [0.0, 0.0, 0.0], [2.9195, 2.9195, 0.0], [0.0, 0.0, 4.10043], [2.9195, 2.9195, 4.10043], [2.9195, 0.0, 2.050215], [0.0, 2.9195, 2.050215], [2.9195, 0.0, 6.150645], [0.0, 2.9195, 6.150645]]}, "structure_after_relaxing_A": {"symbols": ["O", "O", "O", "O", "O", "O", "O", "O", "O", "O", "O", "O", "Hf", "Hf", "Hf", "Hf", "Pb", "Pb", "Pb", "Pb"], "cell": [[5.839, 0.0, 0.0], [0.0, 5.839, 0.0], [0.0, 0.0, 8.182287]], "positions": [[1.321374, 1.596707, 7.878526], [4.240874, 1.322793, 0.303762], [1.598126, 4.516207, 7.878526], [4.517626, 4.242293, 0.303762], [0.388986, 0.024381, 2.045572], [2.530514, 2.943881, 2.045572], [1.321374, 1.596707, 4.394905], [4.240874, 1.322793, 3.787382], [1.598126, 4.516207, 4.394905], [4.517626, 4.242293, 3.787382], [5.450014, -0.024381, 6.136715], [3.308486, 2.895119, 6.136715], [0.0, -0.0, -0.0], [2.9195, 2.9195, -0.0], [0.0, -0.0, 4.091144], [2.9195, 2.9195, 4.091144], [2.979237, -0.038342, 2.045572], [-0.059737, 2.881158, 2.045572], [2.859763, 0.038342, 6.136715], [0.059737, 2.957842, 6.136715]]}}, {"material": "BaZrO₃", "is_an_ordered_model_of_an_alloy": false, "strains_along_the_cell_vectors_in_the_plane_percent": [-1.82, -1.82], "principal_strains_in_the_plane_percent": [-1.82, -1.82], "strain_along_the_growth_percent": 1.19, "mean_bonds_A": {"Zr–O": 2.093}, "mean_B_O_B_angles_degrees": {"in the plane": 167.8, "across the plane": 180.0}, "electronic_permittivity_r2scan": 4.5, "share_of_exact_exchange": 0.222, "orbitals_of_the_edges_r2scan": {"valence": {"O 2p": 0.99}, "conduction": {"O 2p": 0.009, "Zr 4d": 0.991}}, "gap_eV": {"r²SCAN": 3.818, "HSE06": 4.793, "dielectric-dependent hybrid": 5.291, "that hybrid with spin–orbit coupling": 5.265}, "structure_before_relaxing_A": {"symbols": ["O", "O", "O", "O", "O", "O", "O", "O", "O", "O", "O", "O", "Zr", "Zr", "Zr", "Zr", "Ba", "Ba", "Ba", "Ba"], "cell": [[5.839, 0.0, 0.0], [0.0, 5.839, 0.0], [0.0, 0.0, 8.50299]], "positions": [[1.313775, 1.605725, -0.212583], [4.233275, 1.313775, 0.212583], [1.605725, 4.525225, -0.212583], [4.525225, 4.233275, 0.212583], [0.291939, 0.0, 2.125748], [2.627561, 2.9195, 2.125748], [1.605725, 1.313775, 4.464078], [4.525225, 1.605725, 4.038912], [1.313775, 4.233275, 4.464078], [4.233275, 4.525225, 4.038912], [-0.291939, 0.0, 6.377243], [3.211439, 2.9195, 6.377243], [0.0, 0.0, 0.0], [2.9195, 2.9195, 0.0], [0.0, 0.0, 4.251495], [2.9195, 2.9195, 4.251495], [2.9195, 0.0, 2.125748], [0.0, 2.9195, 2.125748], [2.9195, 0.0, 6.377243], [0.0, 2.9195, 6.377243]]}, "structure_after_relaxing_A": {"symbols": ["O", "O", "O", "O", "O", "O", "O", "O", "O", "O", "O", "O", "Zr", "Zr", "Zr", "Zr", "Ba", "Ba", "Ba", "Ba"], "cell": [[5.839, 0.0, 0.0], [0.0, 5.839, 0.0], [0.0, 4.6e-05, 8.510154]], "positions": [[1.30317, 1.616388, 8.51029], [4.22267, 1.303158, -0.000137], [1.61633, 4.535888, 8.51029], [4.53583, 4.222658, -0.000137], [-3e-05, 1.1e-05, 2.127538], [2.91953, 2.919511, 2.127538], [1.61633, 1.303181, 4.25494], [4.53583, 1.616365, 4.255214], [1.30317, 4.222681, 4.25494], [4.22267, 4.535865, 4.255214], [5.83903, 3.4e-05, 6.382615], [2.91947, 2.919534, 6.382615], [0.0, -0.0, 0.0], [2.9195, 2.9195, 0.0], [-0.0, 2.3e-05, 4.255077], [2.9195, 2.919523, 4.255077], [2.919559, 1.1e-05, 2.127538], [-5.9e-05, 2.919511, 2.127538], [2.919441, 3.4e-05, 6.382615], [5.9e-05, 2.919534, 6.382615]]}}], "superlattice": {"thicknesses_A": {"BaZrO₃": 23.4, "PbHfO₃": 26.6}, "atoms_held": [1, 3, 6, 8, 11, 14, 17, 20, 23, 26, 29, 31, 34, 36, 39, 42, 45, 48, 51, 53, 56, 59, 63, 66, 70, 73, 76, 79, 82, 85, 89, 92, 95, 98, 102, 105, 108, 111, 115, 118], "structure_before_relaxing_A": {"symbols": ["O", "O", "O", "O", "O", "O", "O", "O", "O", "O", "O", "O", "O", "O", "O", "O", "O", "O", "O", "O", "O", "O", "O", "O", "O", "O", "O", "O", "O", "O", "O", "O", "O", "Zr", "Zr", "Zr", "Zr", "Zr", "Zr", "Zr", "Zr", "Zr", "Zr", "Zr", "Ba", "Ba", "Ba", "Ba", "Ba", "Ba", "Ba", "Ba", "Ba", "Ba", "Ba", "O", "O", "O", "O", "O", "O", "O", "O", "O", "O", "O", "O", "O", "O", "O", "O", "O", "O", "O", "O", "O", "O", "O", "O", "O", "O", "O", "O", "O", "O", "O", "O", "O", "O", "O", "O", "O", "O", "O", "Hf", "Hf", "Hf", "Hf", "Hf", "Hf", "Hf", "Hf", "Hf", "Hf", "Hf", "Hf", "Hf", "Pb", "Pb", "Pb", "Pb", "Pb", "Pb", "Pb", "Pb", "Pb", "Pb", "Pb", "Pb", "Pb"], "cell": [[5.839, 0.0, 0.0], [0.0, 5.839, 0.0], [0.0, 0.000127, 49.995356]], "positions": [[1.30317, 1.616342, 0.000136], [1.30317, 1.616388, 8.51029], [1.30317, 1.616434, 17.020444], [4.22267, 1.303204, 8.510017], [4.22267, 1.30325, 17.020171], [1.61633, 4.535842, 0.000136], [1.61633, 4.535888, 8.51029], [1.61633, 4.535934, 17.020444], [4.53583, 4.222704, 8.510017], [4.53583, 4.22275, 17.020171], [5.83897, 1.1e-05, 2.127538], [5.83897, 5.7e-05, 10.637692], [5.83897, 0.000103, 19.147846], [2.91953, 2.919511, 2.127538], [2.91953, 2.919557, 10.637692], [2.91953, 2.919603, 19.147846], [1.61633, 1.303181, 4.25494], [1.61633, 1.303227, 12.765094], [1.61633, 1.303273, 21.275248], [4.53583, 1.616365, 4.255214], [4.53583, 1.616411, 12.765368], [4.53583, 1.616457, 21.275522], [1.30317, 4.222681, 4.25494], [1.30317, 4.222727, 12.765094], [1.30317, 4.222773, 21.275248], [4.22267, 4.535865, 4.255214], [4.22267, 4.535911, 12.765368], [4.22267, 4.535957, 21.275522], [3e-05, 3.4e-05, 6.382615], [3e-05, 8e-05, 14.892769], [2.91947, 2.919534, 6.382615], [2.91947, 2.91958, 14.892769], [2.91947, 2.919626, 23.402923], [0.0, 0.0, 0.0], [0.0, 4.6e-05, 8.510154], [0.0, 9.2e-05, 17.020308], [2.9195, 2.919546, 8.510154], [2.9195, 2.919592, 17.020308], [0.0, 2.3e-05, 4.255077], [0.0, 6.9e-05, 12.765231], [0.0, 0.000115, 21.275385], [2.9195, 2.919523, 4.255077], [2.9195, 2.919569, 12.765231], [2.9195, 2.919615, 21.275385], [2.919559, 1.1e-05, 2.127538], [2.919559, 5.7e-05, 10.637692], [2.919559, 0.000103, 19.147846], [5.838941, 2.919511, 2.127538], [5.838941, 2.919557, 10.637692], [5.838941, 2.919603, 19.147846], [2.919441, 3.4e-05, 6.382615], [2.919441, 8e-05, 14.892769], [5.9e-05, 2.919534, 6.382615], [5.9e-05, 2.91958, 14.892769], [5.9e-05, 2.919626, 23.402923], [1.321374, 1.596834, 25.144734], [1.321374, 1.596834, 33.327021], [1.321374, 1.596834, 41.509308], [4.240874, 1.32292, 25.752257], [4.240874, 1.32292, 33.934544], [4.240874, 1.32292, 42.116831], [4.240874, 1.322793, 0.303762], [1.598126, 4.516333, 25.144734], [1.598126, 4.516333, 33.327021], [1.598126, 4.516333, 41.509308], [4.517626, 4.24242, 25.752257], [4.517626, 4.24242, 33.934544], [4.517626, 4.24242, 42.116831], [4.517626, 4.242293, 0.303762], [0.388986, 0.024508, 27.494067], [0.388986, 0.024508, 35.676354], [0.388986, 0.024508, 43.858641], [2.530514, 2.944007, 27.494067], [2.530514, 2.944007, 35.676354], [2.530514, 2.944007, 43.858641], [1.321374, 1.596834, 29.8434], [1.321374, 1.596834, 38.025687], [1.321374, 1.596834, 46.207974], [4.240874, 1.32292, 29.235877], [4.240874, 1.32292, 37.418164], [4.240874, 1.32292, 45.600451], [1.598126, 4.516333, 29.8434], [1.598126, 4.516333, 38.025687], [1.598126, 4.516333, 46.207974], [4.517626, 4.24242, 29.235877], [4.517626, 4.24242, 37.418164], [4.517626, 4.24242, 45.600451], [5.450014, 5.814746, 23.402923], [5.450014, 5.814746, 31.58521], [5.450014, 5.814746, 39.767497], [5.450014, 5.814746, 47.949784], [3.308486, 2.895245, 31.58521], [3.308486, 2.895245, 39.767497], [3.308486, 2.895246, 47.949784], [0.0, 0.000127, 25.448495], [0.0, 0.000127, 33.630782], [0.0, 0.000127, 41.813069], [2.9195, 2.919626, 25.448495], [2.9195, 2.919626, 33.630782], [2.9195, 2.919626, 41.813069], [2.9195, 2.9195, -0.0], [0.0, 0.000127, 29.539639], [0.0, 0.000127, 37.721926], [0.0, 0.000127, 45.904213], [2.9195, 2.919626, 29.539639], [2.9195, 2.919626, 37.721926], [2.9195, 2.919626, 45.904213], [2.979237, 5.800785, 27.494067], [2.979237, 5.800785, 35.676354], [2.979237, 5.800785, 43.858641], [5.779263, 2.881285, 27.494067], [5.779263, 2.881284, 35.676354], [5.779263, 2.881285, 43.858641], [2.859763, 0.038469, 23.402923], [2.859763, 0.038469, 31.58521], [2.859763, 0.038469, 39.767497], [2.859763, 0.038469, 47.949784], [0.059737, 2.957968, 31.58521], [0.059737, 2.957968, 39.767497], [0.059737, 2.957968, 47.949784]]}, "structure_after_relaxing_A": {"symbols": ["O", "O", "O", "O", "O", "O", "O", "O", "O", "O", "O", "O", "O", "O", "O", "O", "O", "O", "O", "O", "O", "O", "O", "O", "O", "O", "O", "O", "O", "O", "O", "O", "O", "Zr", "Zr", "Zr", "Zr", "Zr", "Zr", "Zr", "Zr", "Zr", "Zr", "Zr", "Ba", "Ba", "Ba", "Ba", "Ba", "Ba", "Ba", "Ba", "Ba", "Ba", "Ba", "O", "O", "O", "O", "O", "O", "O", "O", "O", "O", "O", "O", "O", "O", "O", "O", "O", "O", "O", "O", "O", "O", "O", "O", "O", "O", "O", "O", "O", "O", "O", "O", "O", "O", "O", "O", "O", "O", "O", "Hf", "Hf", "Hf", "Hf", "Hf", "Hf", "Hf", "Hf", "Hf", "Hf", "Hf", "Hf", "Hf", "Pb", "Pb", "Pb", "Pb", "Pb", "Pb", "Pb", "Pb", "Pb", "Pb", "Pb", "Pb", "Pb"], "cell": [[5.839, 0.0, 0.0], [0.0, 5.839, 0.0], [0.0, 0.000127, 49.995356]], "positions": [[1.347904, 1.601717, 0.015169], [1.30317, 1.616388, 8.51029], [1.308003, 1.615282, 16.983913], [4.22267, 1.303204, 8.510017], [4.23523, 1.318401, 17.033883], [1.661605, 4.563013, 0.000639], [1.61633, 4.535888, 8.51029], [1.61354, 4.534709, 16.989453], [4.53583, 4.222704, 8.510017], [4.524352, 4.237545, 17.03549], [5.899871, -0.011612, 2.160156], [5.83897, 5.7e-05, 10.637692], [5.907939, -0.000107, 19.13278], [2.866953, 2.950454, 2.147463], [2.91953, 2.919557, 10.637692], [2.847947, 2.90643, 19.132235], [1.606421, 1.316405, 4.292531], [1.61633, 1.303227, 12.765094], [1.613909, 1.299563, 21.349981], [4.520132, 1.603258, 4.247997], [4.53583, 1.616411, 12.765368], [4.51744, 1.589124, 21.124745], [1.31562, 4.236865, 4.31014], [1.30317, 4.222727, 12.765094], [1.295833, 4.206342, 21.291464], [4.238763, 4.521981, 4.260938], [4.22267, 4.535911, 12.765368], [4.252635, 4.497094, 21.166053], [-0.012305, 0.007529, 6.394837], [3e-05, 8e-05, 14.892769], [2.933189, 2.918467, 6.392468], [2.91947, 2.91958, 14.892769], [3.100938, 2.724392, 23.361023], [-0.037505, 0.037052, 0.058275], [0.0, 4.6e-05, 8.510154], [0.007334, 0.003227, 17.012192], [2.9195, 2.919546, 8.510154], [2.913753, 2.922638, 17.008545], [0.002138, 0.001558, 4.277747], [0.0, 6.9e-05, 12.765231], [0.003578, 0.003999, 21.248823], [2.914653, 2.922813, 4.272782], [2.9195, 2.919569, 12.765231], [2.93097, 2.944931, 21.23656], [2.909799, -0.00086, 2.155649], [2.919559, 5.7e-05, 10.637692], [2.927752, 0.015601, 19.142335], [5.834661, 2.925048, 2.161674], [5.838941, 2.919557, 10.637692], [5.836697, 2.927637, 19.119341], [2.919573, -0.000939, 6.390934], [2.919441, 8e-05, 14.892769], [-0.002358, 2.918115, 6.39199], [5.9e-05, 2.91958, 14.892769], [0.014986, 2.945078, 23.332088], [1.379263, 1.516087, 25.266098], [1.321374, 1.596834, 33.327021], [1.346264, 1.589728, 41.543638], [4.210393, 1.25858, 25.579218], [4.240874, 1.32292, 33.934544], [4.282787, 1.353709, 42.076595], [4.259144, 1.354831, 0.1506], [1.539914, 4.436915, 25.20484], [1.598126, 4.516333, 33.327021], [1.640903, 4.544287, 41.528428], [4.552152, 4.171806, 25.580174], [4.517626, 4.24242, 33.934544], [4.565889, 4.216191, 42.052152], [4.574514, 4.204179, 0.139165], [0.227523, -0.178493, 27.49284], [0.388986, 0.024508, 35.676354], [0.35815, -0.135375, 43.854261], [2.686088, 2.763026, 27.492118], [2.530514, 2.944007, 35.676354], [2.678048, 3.101921, 43.861777], [1.364228, 1.536941, 29.810734], [1.321374, 1.596834, 38.025687], [1.321412, 1.603046, 46.080433], [4.204614, 1.268205, 29.311359], [4.240874, 1.32292, 37.418164], [4.241812, 1.311547, 45.754897], [1.550739, 4.45553, 29.818508], [1.598126, 4.516333, 38.025687], [1.740904, 4.620659, 46.038619], [4.55437, 4.181813, 29.325883], [4.517626, 4.24242, 37.418164], [4.637166, 4.151892, 45.746548], [5.565611, 5.866379, 23.357086], [5.451614, 5.726671, 31.589093], [5.450014, 5.814746, 39.767497], [5.834808, 5.6295, 47.952115], [3.304297, 2.805717, 31.589607], [3.308486, 2.895245, 39.767497], [3.175836, 3.105869, 47.968681], [0.034804, 0.017563, 25.42154], [0.0, 0.000127, 33.630782], [-0.02891, 0.022971, 41.795197], [2.898623, 2.974554, 25.434133], [2.9195, 2.919626, 33.630782], [2.934026, 2.89674, 41.79209], [2.905415, 2.913958, 0.055413], [-0.009713, 0.048514, 29.558418], [0.0, 0.000127, 37.721926], [-0.028322, 0.043673, 45.885084], [2.923313, 2.968254, 29.562974], [2.9195, 2.919626, 37.721926], [2.874765, 2.864515, 45.908304], [2.970614, 6.136314, 27.455277], [2.979237, 5.800785, 35.676354], [2.782336, 5.610649, 43.903757], [5.779133, 3.200381, 27.485441], [5.779263, 2.881284, 35.676354], [5.705632, 3.0169, 43.84975], [3.024423, 0.262415, 23.373321], [2.868184, 0.183785, 31.574261], [2.859763, 0.038469, 39.767497], [2.642707, -0.14885, 47.974344], [0.044285, 3.108095, 31.575245], [0.059737, 2.957968, 39.767497], [-0.235742, 3.150765, 47.988219]]}}, "run_times": ["r²SCAN relaxation of a strained layer in the DFT code, 4 runs (20 atoms): 30 to 68 s each on 16 vCPUs (AMD EPYC, Intel Xeon).", "r²SCAN bands and permittivity of a strained layer in the DFT code, 2 runs (20 atoms): 112 to 465 s each on 16 vCPUs (Intel Xeon).", "r²SCAN, HSE06, dielectric-dependent hybrid and spin–orbit levels of a strained layer in the DFT code, 2 runs (20 atoms): 126 to 209 s each on 16 vCPUs (AMD EPYC).", "r²SCAN relaxation of the superlattice (120 atoms): 2,154 s on 16 vCPUs (Intel Xeon)."]}